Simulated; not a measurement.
{"series": "Responses to fields and strains: Fluorite oxides with 2 Sc on cation sites and 1 anion vacancy, in a cell of 32 formula units, as a (111) film at 0% strain", "what_changes": "the host", "about": "These values are gathered from the members' own records, and the series may have further members that aren't given here. A pair of members is compared in the methods that have both. The methods disagree on it if two put it in opposite orders, each by more than any stated margin, and it's otherwise too close to tell if one is within that margin. Signs are counted likewise. A percentage is null where the mean size is within the margin. Agreement between methods doesn't show that they're right.", "quantities": [{"quantity": "the polar phase's static permittivity normal to the film", "methods_and_checks": ["DFT, for one domain at 0 K, from structures that the learned potential PET-MAD proposed. Each functional has its own relaxations. Against measurements, the static permittivity of stress-free cells in r²SCAN+rVV10 had errors of −31 to +145% (8 values) in HfO2 and its alloys and −11 to +27% (6 values) in ZrO2 and its alloys."], "members": [{"member": "Hf0.5Zr0.5O2", "r²SCAN+rVV10": 22.4, "r²SCAN": 23.0, "PBEsol": 23.7, "LDA": 22.4}, {"member": "HfO2", "r²SCAN+rVV10": 20.6, "r²SCAN": 21.2, "PBEsol": 21.9, "LDA": 20.8}, {"member": "ZrO2", "r²SCAN+rVV10": 24.5, "r²SCAN": 25.2, "PBEsol": 25.8, "LDA": 24.3}], "agreement": {"margin": 0.2, "all methods": {"on_each_member's_sign": {"agree": 3, "disagree": 0}, "on_each_pair's_order": {"agree": 3, "disagree": 0}}, "r²SCAN against r²SCAN+rVV10": {"on_each_member's_sign": {"agree": 3, "disagree": 0}, "on_each_pair's_order": {"agree": 3, "disagree": 0}, "mean_difference": 0.633, "mean_absolute_difference_as_percent_of_the_mean_size": 2.8, "mean_absolute_difference_in_changes_between_members_as_percent_of_their_mean_size": 2.6}, "PBEsol against r²SCAN+rVV10": {"on_each_member's_sign": {"agree": 3, "disagree": 0}, "on_each_pair's_order": {"agree": 3, "disagree": 0}, "mean_difference": 1.3, "mean_absolute_difference_as_percent_of_the_mean_size": 5.8, "mean_absolute_difference_in_changes_between_members_as_percent_of_their_mean_size": 0.0}, "LDA against r²SCAN+rVV10": {"on_each_member's_sign": {"agree": 3, "disagree": 0}, "on_each_pair's_order": {"agree": 3, "disagree": 0}, "mean_difference": 0.0, "mean_absolute_difference_as_percent_of_the_mean_size": 0.6, "mean_absolute_difference_in_changes_between_members_as_percent_of_their_mean_size": 10.3}}}, {"quantity": "the polar phase's e33, in C/m²", "methods_and_checks": ["DFT, for one domain at 0 K, from structures that the learned potential PET-MAD proposed. Each functional has its own relaxations. Signs are for an axis along the polarisation, as counted from the fluorite structure. This quantity wasn't checked against measurements in HfO2 or ZrO2."], "members": [{"member": "Hf0.5Zr0.5O2", "r²SCAN+rVV10": -1.24, "r²SCAN": -1.1, "PBEsol": -1.18, "LDA": -1.35}, {"member": "HfO2", "r²SCAN+rVV10": -1.18, "r²SCAN": -1.07, "PBEsol": -1.13, "LDA": -1.26}, {"member": "ZrO2", "r²SCAN+rVV10": -1.35, "r²SCAN": -1.18, "PBEsol": -1.28, "LDA": -1.49}], "agreement": {"margin": 0.015, "all methods": {"on_each_member's_sign": {"agree": 3, "disagree": 0}, "on_each_pair's_order": {"agree": 3, "disagree": 0}}, "r²SCAN against r²SCAN+rVV10": {"on_each_member's_sign": {"agree": 3, "disagree": 0}, "on_each_pair's_order": {"agree": 3, "disagree": 0}, "mean_difference": 0.14, "mean_absolute_difference_as_percent_of_the_mean_size": 11.1, "mean_absolute_difference_in_changes_between_members_as_percent_of_their_mean_size": 35.3}, "PBEsol against r²SCAN+rVV10": {"on_each_member's_sign": {"agree": 3, "disagree": 0}, "on_each_pair's_order": {"agree": 3, "disagree": 0}, "mean_difference": 0.06, "mean_absolute_difference_as_percent_of_the_mean_size": 4.8, "mean_absolute_difference_in_changes_between_members_as_percent_of_their_mean_size": 11.8}, "LDA against r²SCAN+rVV10": {"on_each_member's_sign": {"agree": 3, "disagree": 0}, "on_each_pair's_order": {"agree": 3, "disagree": 0}, "mean_difference": -0.11, "mean_absolute_difference_as_percent_of_the_mean_size": 8.8, "mean_absolute_difference_in_changes_between_members_as_percent_of_their_mean_size": 35.3}}}, {"quantity": "the polar phase's d33 with its plane clamped, in pm/V", "methods_and_checks": ["DFT, for one domain at 0 K, from structures that the learned potential PET-MAD proposed. Each functional has its own relaxations. Signs are for an axis along the polarisation, as counted from the fluorite structure. This quantity wasn't checked against measurements in HfO2 or ZrO2."], "members": [{"member": "Hf0.5Zr0.5O2", "r²SCAN+rVV10": -1.53, "r²SCAN": -1.64, "PBEsol": -1.42, "LDA": -1.18}, {"member": "HfO2", "r²SCAN+rVV10": -1.35, "r²SCAN": -1.47, "PBEsol": -1.29, "LDA": -1.05}, {"member": "ZrO2", "r²SCAN+rVV10": -1.5, "r²SCAN": -1.57, "PBEsol": -1.35, "LDA": -1.08}], "agreement": {"margin": 0.05, "all methods": {"on_each_member's_sign": {"agree": 3, "disagree": 0}, "on_each_pair's_order": {"agree": 1, "disagree": 0, "too_close_to_tell": 2}}, "r²SCAN against r²SCAN+rVV10": {"on_each_member's_sign": {"agree": 3, "disagree": 0}, "on_each_pair's_order": {"agree": 2, "disagree": 0, "too_close_to_tell": 1}, "mean_difference": -0.1, "mean_absolute_difference_as_percent_of_the_mean_size": 6.8, "mean_absolute_difference_in_changes_between_members_as_percent_of_their_mean_size": 27.8}, "PBEsol against r²SCAN+rVV10": {"on_each_member's_sign": {"agree": 3, "disagree": 0}, "on_each_pair's_order": {"agree": 2, "disagree": 0, "too_close_to_tell": 1}, "mean_difference": 0.107, "mean_absolute_difference_as_percent_of_the_mean_size": 7.3, "mean_absolute_difference_in_changes_between_members_as_percent_of_their_mean_size": 50.0}, "LDA against r²SCAN+rVV10": {"on_each_member's_sign": {"agree": 3, "disagree": 0}, "on_each_pair's_order": {"agree": 1, "disagree": 0, "too_close_to_tell": 2}, "mean_difference": 0.357, "mean_absolute_difference_as_percent_of_the_mean_size": 24.4, "mean_absolute_difference_in_changes_between_members_as_percent_of_their_mean_size": 66.7}}}, {"quantity": "the tetragonal phase's static permittivity normal to the film, with its fourfold axis at about 55° to the film's normal", "methods_and_checks": ["DFT, for one domain at 0 K, from structures that the learned potential PET-MAD proposed. Each functional has its own relaxations. Against measurements, the static permittivity of stress-free cells in r²SCAN+rVV10 had errors of −31 to +145% (8 values) in HfO2 and its alloys and −11 to +27% (6 values) in ZrO2 and its alloys."], "members": [{"member": "Hf0.5Zr0.5O2", "r²SCAN+rVV10": 51.5, "r²SCAN": 78.2, "PBEsol": 52.9, "LDA": 41.7}, {"member": "HfO2", "note": "In every method the tetragonal cell has distorted with the cell's own period, and only 30% of the Hf and Zr that could have eight bonds keep them. That can halve its permittivity.", "r²SCAN+rVV10": 26.9, "r²SCAN": 28.1, "PBEsol": 27.3, "LDA": 25.7}, {"member": "ZrO2", "r²SCAN+rVV10": 43.6, "r²SCAN": 49.4, "PBEsol": 46.0, "LDA": 37.1}], "agreement": {"margin": 0.4, "all methods": {"on_each_member's_sign": {"agree": 3, "disagree": 0}, "on_each_pair's_order": {"agree": 3, "disagree": 0}}, "r²SCAN against r²SCAN+rVV10": {"on_each_member's_sign": {"agree": 3, "disagree": 0}, "on_each_pair's_order": {"agree": 3, "disagree": 0}, "mean_difference": 11.2, "mean_absolute_difference_as_percent_of_the_mean_size": 27.6, "mean_absolute_difference_in_changes_between_members_as_percent_of_their_mean_size": 103.7}, "PBEsol against r²SCAN+rVV10": {"on_each_member's_sign": {"agree": 3, "disagree": 0}, "on_each_pair's_order": {"agree": 3, "disagree": 0}, "mean_difference": 1.4, "mean_absolute_difference_as_percent_of_the_mean_size": 3.4, "mean_absolute_difference_in_changes_between_members_as_percent_of_their_mean_size": 8.1}, "LDA against r²SCAN+rVV10": {"on_each_member's_sign": {"agree": 3, "disagree": 0}, "on_each_pair's_order": {"agree": 3, "disagree": 0}, "mean_difference": -5.83, "mean_absolute_difference_as_percent_of_the_mean_size": 14.3, "mean_absolute_difference_in_changes_between_members_as_percent_of_their_mean_size": 35.0}}}, {"quantity": "the monoclinic phase's static permittivity normal to the film, with its long axis (when stress-free) at about 55° to the film's normal, its twofold axis at about 55° to the film's normal and the normal within its acute angle", "methods_and_checks": ["DFT, for one domain at 0 K, from structures that the learned potential PET-MAD proposed. Each functional has its own relaxations. Against measurements, the static permittivity of stress-free cells in r²SCAN+rVV10 had errors of −31 to +145% (8 values) in HfO2 and its alloys and −11 to +27% (6 values) in ZrO2 and its alloys."], "members": [{"member": "Hf0.5Zr0.5O2", "note": "In every method the monoclinic cell lies 29 to 35% of the way from the pure phase to the tetragonal phase, so its permittivity can be far from an undistorted one's.", "r²SCAN+rVV10": 22.7, "r²SCAN": 23.1, "PBEsol": 23.1, "LDA": 22.2}, {"member": "HfO2", "note": "In r²SCAN+rVV10, PBEsol and LDA the monoclinic cell lies 25 to 28% of the way from the pure phase to the tetragonal phase, so its permittivity can be far from an undistorted one's.", "r²SCAN+rVV10": 20.9, "r²SCAN": 21.1, "PBEsol": 21.5, "LDA": 20.6}, {"member": "ZrO2", "note": "In every method the monoclinic cell lies 36 to 43% of the way from the pure phase to the tetragonal phase, so its permittivity can be far from an undistorted one's.", "r²SCAN+rVV10": 24.3, "r²SCAN": 23.1, "PBEsol": 23.6}], "agreement": {"margin": 0.2, "all methods": {"on_each_member's_sign": {"agree": 3, "disagree": 0}, "on_each_pair's_order": {"agree": 2, "disagree": 0, "too_close_to_tell": 1}}, "r²SCAN against r²SCAN+rVV10": {"on_each_member's_sign": {"agree": 3, "disagree": 0}, "on_each_pair's_order": {"agree": 2, "disagree": 0, "too_close_to_tell": 1}, "mean_difference": -0.2, "mean_absolute_difference_as_percent_of_the_mean_size": 2.7, "mean_absolute_difference_in_changes_between_members_as_percent_of_their_mean_size": 47.1}, "PBEsol against r²SCAN+rVV10": {"on_each_member's_sign": {"agree": 3, "disagree": 0}, "on_each_pair's_order": {"agree": 3, "disagree": 0}, "mean_difference": 0.1, "mean_absolute_difference_as_percent_of_the_mean_size": 2.5, "mean_absolute_difference_in_changes_between_members_as_percent_of_their_mean_size": 38.2}, "LDA against r²SCAN+rVV10": {"on_each_member's_sign": {"agree": 2, "disagree": 0}, "on_each_pair's_order": {"agree": 1, "disagree": 0}, "mean_difference": -0.4, "mean_absolute_difference_as_percent_of_the_mean_size": 1.8, "mean_absolute_difference_in_changes_between_members_as_percent_of_their_mean_size": 11.1}}}]}